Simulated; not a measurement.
{"formula": "Pb4SnTeS4", "space_group": "R3m", "property": "effective masses", "method": {"name": "r²SCAN+rVV10 without spin–orbit coupling or phonons, as the bare bands' conductivity masses, averaged over each edge's carriers at 300 K", "program": "The DFT code and BoltzTraP2 26.3.1", "known_error": "In our tests on two lead chalcogenides, of whose gaps spin–orbit coupling takes much, masses without it were about four times the measured ones or more."}, "notes": ["A carrier's mass is the harmonic mean over directions.", "The distance to the next band is the least at one k-point, among the states within 0.1 eV of the edge.", "Coordinates of k are in the reciprocal axes of the conventional cell.", "The remaining notes are on the crystal's structure and ground state.", "Without spin–orbit coupling, the gap in r²SCAN+rVV10 of a compound of Pb, Bi or Po can be far wider than the real one, as it is in PbTe and Bi₂Te₃.", "With spin–orbit coupling a gap in r²SCAN+rVV10 is usually too narrow, so it needn't be nearer the real one than the gap without."], "caution": "Some of these results are doubtful; see the notes after them.", "structure": {"cell": {"a": 4.259, "c": 52.004}, "sites": [["Pb", "3a", 0, 0, 0], ["Pb", "3a", 0, 0, 0.1942], ["Pb", "3a", 0, 0, 0.398], ["Pb", "3a", 0, 0, 0.7962], ["Sn", "3a", 0, 0, 0.5901], ["Te", "3a", 0, 0, 0.2938], ["S", "3a", 0, 0, 0.097], ["S", "3a", 0, 0, 0.4953], ["S", "3a", 0, 0, 0.6988], ["S", "3a", 0, 0, 0.8936]], "relaxed_in": "r²SCAN+rVV10", "starting_structure": "a calculated one from the Materials Project"}, "values": {"electron_mass_mₑ": 0.18, "electron_masses_by_direction_mₑ": {"in the ab plane": 0.18, "along c": 0.17}, "electron_density_of_states_mass_mₑ": 0.35, "effective_density_of_conduction_states_at_300_K_per_cm3": 5.2e+18, "conduction_bottom_at": "zone-boundary point k = (0.5, 0, 0.5)", "distance_to_the_next_conduction_band_eV": 1.07, "hole_mass_mₑ": 0.15, "hole_masses_by_direction_mₑ": {"in the ab plane": 0.16, "along c": 0.14}, "hole_density_of_states_mass_mₑ": 0.35, "effective_density_of_valence_states_at_300_K_per_cm3": 5.1e+18, "valence_top_at": "zone-boundary point k = (0.5, 0, 0.5)", "distance_to_the_next_valence_band_eV": 0.69}, "ground_state": {"method": "r²SCAN+rVV10", "program": "dft", "energy_above_hull_meV_per_atom": 28, "magnetic_order": "none"}, "notes_on_the_results": {"notes": ["Spin–orbit coupling, which is left out, takes much of HSE06's gap, so the real masses may be far from these, and even several times lighter.", "Spin–orbit coupling may invert these bands, which would make these masses false."]}, "run_times": {"this_property": ["r²SCAN+rVV10 single point with band energies (10 atoms, 100 k-points, bands at 28 k-points): 27 s on 4 vCPUs (Intel Xeon).", "r²SCAN+rVV10 single point with band energies, 5 runs (10 atoms, 100 k-points): from 10 s (bands at 230 k-points) to 40 s (bands at 258 k-points) on 16 vCPUs, summing to 1.9 min.", "BoltzTraP2, band interpolation and Boltzmann transport (10 atoms, 2 bands, 608 irreducible k-points): 10 s on 4 vCPUs (Intel Xeon).", "Together these used 33 vCPU-minutes."]}}